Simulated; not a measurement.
{"formula": "ScTaO4", "space_group": "Pnc2", "property": "point defect", "of": {"defect": "interstitial Sc"}, "method": {"name": "r²SCAN supercell at one k-point, searched from several starting structures in PBEsol, relaxed in VASP, given its energies by single points in our DFT code, corrected for its size, and set against HSE06's band edges", "program": "VASP 6.6.1 for the supercells' structures, with our DFT code for their energies, our DFT code for the band edges and the permittivity, and pydefect 0.10.1 for the correction", "known_error": "This sort of defect wasn't checked systematically, but donors' levels deeper than 0.1 eV were 0.4 eV from measured ones on average, and anion vacancies' 0.6 eV; formation energies were 0.5 eV off for Schottky and Frenkel pairs, nearly all in halides, and a like calculation of neutral oxygen vacancies was 0.8 eV off. All those tests but the oxygen vacancies' had VASP's energies for the supercells, and not our DFT code's. The cells weren't relaxed again in our DFT code, which would usually change the energies only slightly. A capture's relaxation and emission peak are more sensitive to that."}, "notes": ["Charges from +3 to +1 were calculated, in a supercell of 96 atoms whose images lie 11.1 Å apart. There, at one mean-value k-point, away from Γ, VASP relaxed seven defect structures with PBEsol, and then, with r²SCAN, the best at each charge that the defect held. A relaxation stops, often at its first step in the second functional, once it is predicted to gain under 4 meV more in the first or 8 meV in the second, and that gain is counted. One that runs out of steps may have up to 50 meV left. The size correction (after Kumagai and Oba) uses a static permittivity of 21 to 27 by axis.", "Where Sc has a partly filled d or f shell, its levels are less sure, since r²SCAN misplaces such a shell.", "Each charge's spin was chosen at a k-point that splits degenerate levels, and in PBEsol unless another came close there, so a higher one may be the true one. Only its likeliest places were calculated, so a lower one may have been missed. Only the nearest neighbours are listed, so longer bonds may be left out. In such a compound of Ta, HSE06's gap may be too wide as well as too narrow, and the levels' depths err with it. The edges' error also passes into the formation energies of charged states, and of those with a shallow or localised carrier.", "The remaining notes are on the crystal's structure and ground state.", "In a wide-gap oxide of Ti, V, Nb, Ta, Mo or W, the gap in r²SCAN is typically 0 to 15% below the measured edge of absorption, by our tests."], "caution": "Some of these results are doubtful; see the notes after them.", "values": {"host_band_gap_eV": 5.24, "stable_charges": [3, 2, 1, 0], "further_charges_may_be_stable": true, "transition_levels": [{"charges": "+3/+2", "above_valence_band_eV": 4.31, "below_conduction_band_eV": 0.93}, {"charges": "+2/+1", "above_valence_band_eV": 4.61, "below_conduction_band_eV": 0.64}, {"charges": "+1/0", "above_valence_band_eV": null, "below_conduction_band_eV": null}], "formation_energy_with_fermi_level_at_valence_band_top_eV": {"+3": -9.15, "+2": -4.85, "+1": -0.24, "0": null}, "formation_energy_with_fermi_level_in_mid_gap_eV": -1.29, "growth_for_these_energies": {"favours_the_defect": "most", "chemical_potentials_from_elements_at_0_K_eV": {"Sc": -2.96}, "in_equilibrium_with": ["elemental Ta", "solid Sc₂O₃ from the Materials Project"]}, "opposite_growth": {"chemical_potentials_from_elements_at_0_K_eV": {"Sc": -8.32}, "in_equilibrium_with": ["O₂ gas at 1000 K and 1 bar", "solid Ta₂O₅ (structure by analogy)"], "adds_to_formation_energy_eV": 5.36}, "unpaired_electrons": {"+3": 0, "+2": 1, "+1": 0}, "capture_of_a_carrier": {"charge_before": 2, "captures": "hole", "zero_phonon_line_eV": 4.31, "relaxation_energy_eV": 0.54, "mean_phonon_energy_meV": 77, "huang_rhys_factor": null, "classical_barrier_to_nonradiative_capture_eV": null, "emission_peak_if_radiative_eV": 3.77, "emission_width_at_300_K_eV": 0.51}}, "structure": {"cell": {"a": 5.141, "b": 4.781, "c": 5.686}, "sites": [["Sc", "2a", 0, 0, 0], ["Ta", "2b", 0.5, 0, 0.354], ["O", "4c", 0.1862, 0.212, 0.2857], ["O", "4c", 0.342, 0.738, 0.5638]], "relaxed_in": "r²SCAN", "starting_structure": "a calculated one from the Alexandria database"}, "ground_state": {"method": "r²SCAN", "program": "our DFT code", "energy_above_hull_meV_per_atom": 17, "magnetic_order": "none"}, "notes_on_the_results": {"notes": ["Aligned by the mean electrostatic potential, HSE06's valence-band top lies 0.71 eV below r²SCAN's, and its conduction-band bottom 0.39 eV above r²SCAN's, whose gap is 4.14 eV with the supercell's settings. These values leave out spin–orbit coupling, which narrows the ground state's gap by 0.02 eV. Unless it is said below, a deep level stays put while those edges move, so its depth changes by that edge's shift.", "The formation energies and levels are from single points in our DFT code with r²SCAN, at the same k-point, on the structures that VASP relaxed: the perfect cell's and the defect's at charges of +3, +2 and +1. The elements' energies are our DFT code's too, as the chemical potentials are. The structures, the spins, the orbitals that decide which states count, the band masses and the relaxation that follows a capture are VASP's. So are r²SCAN's own gap and band edges above, and the energy by which the perfect crystal traps a carrier, which therefore compares only roughly with the energies here.", "The level (+1/0) isn't settled: at a charge of 0, its electron might trap itself in so polar a crystal, and no distortion that would trap it was calculated. It isn't known whether the defect can turn negative.", "At a charge of +3, it has 6 O at 2.02 to 2.08 Å. At a charge of +2, with one unpaired electron and 62% of the atoms' spin on three Sc and one Ta, it has 6 O at 2.06 to 2.12 Å. At a charge of +1, it has 6 O at 2.06 to 2.15 Å.", "From its element at 0 K, whatever else that would form, it costs 2.96 eV less.", "At a charge of +2 the defect can capture a hole from the valence-band top, which frees 4.31 eV. The atoms then move, by 1.0 amu^½ Å in mass-weighted distance, and give 0.54 eV to phonons, so the emission peaks at 3.77 eV. Of that relaxation, 0.31 eV is the correction for the cell's size, mostly for the ions' polarisation beyond it. The motion and its forces are only those within the cell. By the forces that set off that motion, the phonons' mean energy is 77 meV. That makes the band 0.48 eV wide at half its height in the cold, and 0.51 eV at 300 K. The classical barrier to capture and the Huang–Rhys factor are too sensitive to the small forces that were left on the initial structure to be given. Any error in HSE06's gap passes into these energies. Stiff modes rule the phonons' mean energy, so a Huang–Rhys factor made from it would be a lower bound. The hole is taken from its band's edge, though by this method it first traps itself in this crystal, by 0.71 eV, which would lower the zero-phonon line by as much. In our tests in GaN, this method's emission peaks were 0.15 to 0.9 eV too low.", "These further numbers aren't settled. With a calculated band mass of 1.5 free-electron masses, a hydrogen-like model would bind the electron at a charge of 0 by roughly 0.036 eV.", "These numbers aren't settled, and are only for information. With the Fermi level at the valence-band top, the formation energy came out at 4.96 eV or less at a charge of 0. A bound isn't a run's energy, but that of the next charge with a weakly bound carrier added.", "O₂ is taken as no richer than at 1000 K and 1 bar, and all else is at 0 K. With the Fermi level less than 3.05 eV above the valence-band top its energy is below zero, so it would form until it had pushed the Fermi level back.", "The remaining notes are on the crystal's structure and ground state.", "The crystal lies 17 meV per atom above another structure of this formula, one from the Materials Project in space group P2/c."]}, "run_times": {"this_property": ["Our DFT code, r²SCAN single point (12 atoms, 72 k-points): 10 s on 4 vCPUs (AMD EPYC).", "Our DFT code, HSE06 single point with band energies (12 atoms, 36 k-points, bands at 1 k-point): 24 s on 16 vCPUs (AMD EPYC).", "Our DFT code, r²SCAN single point with band energies (12 atoms, 128 k-points, bands at 4 k-points): 13 s on 4 vCPUs (AMD EPYC).", "Our DFT code, r²SCAN DFPT Γ-point phonons, permittivity and Born charges with their ground state (12 atoms, 72 k-points, further k-points of its own for the field's response): 25 s on 16 vCPUs (AMD EPYC).", "pydefect, finite-size charge corrections, 12 runs: 2 to 4 s each on 4 vCPUs, summing to 35 s.", "Our DFT code, r²SCAN single point, 4 runs (1 k-point): from 26 s (96 atoms) to 82 s (97 atoms, spin-polarised, charged cell) on 4 vCPUs, summing to 3.3 min.", "Its runs, timed or not, include those on the perfect crystal, and any on an element, but not those behind its hull of competing phases."]}}